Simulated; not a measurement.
{"formula": "Ir", "space_group": "Fm-3m", "property": "a calculation that gave no result", "of": {"calculation": "a random alloy's supercell", "settings": {"element": "Ir", "by": "Co", "share": 0.75}}, "method": {"name": "a random alloy's supercell, for the crystal as relaxed in r²SCAN", "program": "dft"}, "caution": "The crystal's structure or ground state is in some doubt; see the notes after the results.", "structure": {"cell": {"a": 3.844}, "sites": [["Ir", "4a", 0, 0, 0]], "relaxed_in": "r²SCAN", "starting_structure": "a measured one from the Crystallography Open Database"}, "ground_state": {"method": "r²SCAN", "program": "dft", "energy_above_hull_meV_per_atom": 0, "magnetic_order": "none"}, "notes_on_the_results": {"notes": ["It was stopped before it finished.", "The remaining notes are on the crystal's structure and ground state.", "Learned potentials relaxed some other structures of this formula and put them higher, and DFT didn't calculate them, so one may still be lower."]}, "run_times": {"this_calculation": ["The learned potential PET-OMat, first guess at the structure, which DFT may not use (1 atom): 10 s on 4 vCPUs (Intel Xeon).", "r²SCAN single point, 11 runs: from 1 s (1 atom, 9×9×9 k-mesh, spin-polarised) to 13 s (4 atoms, 1,728 k-points, spin-polarised, light settings) on 4 vCPUs (AMD EPYC), summing to 55 s.", "r²SCAN relaxation, 5 runs (spin-polarised): from 13 s (1 atom, 20×20×20 k-mesh, 6 steps) to 36 s (2 atoms, 4,000 k-points, 8 steps) on 4 vCPUs (AMD EPYC), summing to 1.9 min.", "r²SCAN relaxation, 2 runs (spin-polarised, 5 steps): 19 s (2 atoms, 10,976 k-points) and 47 s (4 atoms, 5,400 k-points) on 16 vCPUs.", "r²SCAN single point with band energies (1 atom, 27×27×27 k-mesh, bands at 515 k-points, spin-polarised): 24 s on 4 vCPUs (Intel Xeon Platinum 8259CL).", "The learned potential PET-OMat, relaxations of the shaken end members, with the choice of their supercell (63 atoms): 35 s on 4 vCPUs (AMD EPYC).", "icet and the learned potential PET-OMat, search for a special quasirandom structure, and its relaxation to start DFT from (63 atoms): 27 s on 4 vCPUs (AMD EPYC).", "r²SCAN relaxation, unfinished (63 atoms, 4×4×4 k-mesh, spin-polarised): 7.5 h on 16 vCPUs (AMD EPYC).", "Together these used 121 vCPU-hours."]}}